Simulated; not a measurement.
{"formula": "Mg4Rh3Ag", "space_group": "R-3m", "property": "plasma frequency and Fermi velocity", "method": {"name": "r²SCAN", "program": "The DFT code and BoltzTraP2 26.3.1", "known_error": "In our tests on 28 metals, its plasma frequencies missed the measured ones by 13% in the median and were mostly too high, most of all in the magnets Fe and FeSn, at 1.7 and 2.6 times the measured."}, "notes": ["BoltzTraP2 interpolated the bands from 169 irreducible k-points. The sums over the Fermi surface are at 300 K, without spin–orbit coupling. The plasma frequency is Drude's, unscreened. All electrons are taken to have one mean free path λ, which isn't calculated. Correlations that make electrons heavier are left out."], "structure": {"cell": {"a": 4.43, "c": 21.624}, "sites": [["Mg", "6c", 0, 0, 0.121], ["Mg", "6c", 0, 0, 0.3712], ["Rh", "3a", 0, 0, 0], ["Rh", "6c", 0, 0, 0.2473], ["Ag", "3b", 0, 0, 0.5]], "relaxed_in": "r²SCAN", "starting_structure": "a calculated one from the Alexandria database"}, "values": {"plasma_frequency_eV": 5.08, "rms_fermi_velocity_1e5_m_per_s": 6.16, "resistivity_times_mean_free_path_1e-16_ohm_m2": 13.7, "lowest_plasma_frequency_eV": 4.94, "highest_plasma_frequency_eV": 5.14, "resistivity_times_mean_free_path_along_best_axis_1e-16_ohm_m2": 13.6, "resistivity_times_mean_free_path_along_worst_axis_1e-16_ohm_m2": 13.7}, "ground_state": {"method": "r²SCAN", "program": "dft", "energy_above_hull_meV_per_atom": 3, "magnetic_order": "none"}, "notes_on_the_results": {"notes": ["The plasma frequency is 5.14 eV in the ab plane and 4.94 along c, with a root mean square of 5.08. On their own k-mesh, these sums have 0.40 states per eV and atom at the Fermi level.", "The resistivity times λ is 13.7 × 10⁻¹⁶ Ω m² in the ab plane and 13.6 along c, with a harmonic mean of 13.7."]}, "run_times": {"this_property": ["r²SCAN single point with band energies, 2 runs (8 atoms, 392 k-points): 15 s (bands at 88 k-points) and 21 s (bands at 169 k-points) on 4 vCPUs (AMD EPYC).", "r²SCAN single point with band energies (8 atoms, 392 k-points, bands at 320 k-points): 11 s on 16 vCPUs (AMD EPYC).", "BoltzTraP2, band interpolation and Boltzmann transport, 2 runs (8 atoms, 5 bands): 12 s (88 irreducible k-points) and 14 s (169 irreducible k-points) on 4 vCPUs (AMD EPYC).", "Together these used 7.1 vCPU-minutes."]}}